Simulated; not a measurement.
{"guest": "Sb", "face": "Al₃Ti(110)", "about": "Sb in place of Al, from the face inwards. That bears on whether it gathers at the face of a growing film of Al3Ti, or is buried in it. The face was cut from the crystal with a = 3.83, c = 8.61 Å, with Al outermost.", "method": "Plane-wave PAW DFT in VASP 6.6.1, with its usual datasets at 450 eV. rev-vdW-DF2 made the structures, from the proposals of the learned potential PET-MAD. RPBE, BEEF-vdW and r²SCAN+rVV10 are single points on those, with all lengths scaled to each one's own lattice. The face is an ideal one, in a small cell with no other defect, and energies are electronic unless they say otherwise. The slab is Al42Ti12, 10.8 Å thick with its lowest 18 atoms held, in a cell of 0.70 nm² by 24.3 Å. Its k-mesh is 3×3 for structures and 4×4 shifted for energies, which are extrapolated from a Gaussian smearing of 0.2 eV, and have a dipole correction. The slab's runs have no spin, and each state was tested for a magnet from one start in rev-vdW-DF2. Against rev-vdW-DF2's, lengths are +1.0% in RPBE, +0.1% in BEEF-vdW, -0.4% in r²SCAN+rVV10. The guest is counted from SbH3 less 3/2 H2, in the gas, and the atom that it replaces from solid Al, which needn't be in equilibrium with this compound.", "search": "One Al atom was replaced in each of 4 of its planes, which belong to 2 unlike sublattices. Energies are compared within each. At each site, PET-MAD relaxed 32 starts up to 1.5 Å off the site, and DFT the lowest one or two that stayed within 2.4 Å of it and left the other atoms on theirs. Any structure in which whole planes of the film had slid was set aside, even if lower, since these values are for the unfaulted film. The guest may be lower between the atoms, on top of the face, or where a neighbour has filled the site, none of which is sought here, and nor is any barrier.", "known_errors": ["Our check against measurements, mostly quoted ones, had only lone atoms in pure metals, with no halogen and only two on a lattice site. It added the interstitials' zero-point energies. For the deepest H's energy against the enthalpy of solution in the bulk, in 14 cases (H), rev-vdW-DF2 was off by a mean 0.11 eV (24% of their mean size), and by 21% in the changes between them, which met our mark. The first figure is 42% in RPBE, 52% in BEEF-vdW and 23% in r²SCAN+rVV10. For the face's state against the deepest, beside the enthalpy of segregation, in 15 cases (C, S, Si and H), rev-vdW-DF2 was off by a mean 0.29 eV (23% of their mean size), and by 56% in the changes between them, which missed our mark. The first figure is 25% in RPBE, 25% in BEEF-vdW and 30% in r²SCAN+rVV10. Those on a lattice site were off by 0.70 eV (50%) and 0.75 eV (79%), against measurements that we had marked beforehand as weak.", "In random samples, the differences between a case's states and tops moved by a mean 0.01 eV (1% of their mean size) and at most 0.10 eV, in 174 cases, with two more k-points each way in rev-vdW-DF2. Lone atoms' formation energies then moved by a mean 0.01 eV (1% of their mean size) and at most 0.14 eV, in 171 cases. The Bader charges' grid wasn't tested.", "Our DFT code, a second code with its own datasets, differed on the energies between states and tops by a mean 0.02 eV (1% of their mean size) and at most 0.14 eV, in 122 cases, and in r²SCAN+rVV10 by a mean 0.02 eV (1% of their mean size) and at most 0.15 eV, in 122 cases. It didn't repeat the formation energies.", "On lattice sites, a larger slab moved those differences in rev-vdW-DF2 by a mean 0.11 eV (13% of their mean size) and at most 0.53 eV, in 18 cases, and the formation energies by a mean 0.09 eV (5% of their mean size) and at most 0.59 eV, in 20 cases.", "Between the atoms, a larger slab moved those differences in rev-vdW-DF2 by a mean 0.08 eV (4% of their mean size) and at most 0.37 eV, in 9 cases, and the formation energies by a mean 0.05 eV (4% of their mean size) and at most 0.20 eV, in 9 cases.", "With three times the starts, on the same potential, 1 of 119 states and 1 of 15 tops were new or over 0.05 eV lower."], "sites": [{"site_under_the_outermost_atoms_Å": 0.0, "sublattice": "A", "the_guest_lies": "in the site", "formation_energy_eV": {"rev-vdW-DF2": -2.16, "RPBE": -1.73, "BEEF-vdW": -2.04, "r²SCAN+rVV10": -2.19, "range": "0.46 eV, 23% of their mean size", "signs": "agree"}, "energy_over_that_at_5.4_Å_eV": {"rev-vdW-DF2": -0.98, "RPBE": -1.11, "BEEF-vdW": -1.14, "r²SCAN+rVV10": -1.13, "range": "0.16 eV, 15% of their mean size", "signs": "agree"}, "in_rev-vdW-DF2": {"move_off_the_site_Å": 0.26, "height_over_the_clean_face's_outermost_atoms_Å": 0.26, "nearest_neighbours_Å": {"Al": [2.83, 2.83, 2.89, 2.96, 2.96], "Ti": [2.95, 2.95]}, "bader_charge_e": -1.16, "largest_move_of_a_film_atom_Å": 0.13, "it_and_its_neighbours_Å": "Sb 0.00 0.00 0.26; Al 2.51 1.27 -0.06; Al -2.51 -1.27 -0.06; Al 0.00 0.00 -2.62; Ti 0.19 2.53 -1.25; Ti -0.19 -2.53 -1.25; Al 2.24 -1.30 -1.16; Al -2.24 1.30 -1.16"}}, {"site_under_the_outermost_atoms_Å": 1.1, "sublattice": "B", "the_guest_lies": "in the site", "formation_energy_eV": {"rev-vdW-DF2": -1.52, "RPBE": -0.99, "BEEF-vdW": -1.29, "r²SCAN+rVV10": -1.43, "range": "0.53 eV, 41% of their mean size", "signs": "agree"}, "energy_over_that_at_4.0_Å_eV": {"rev-vdW-DF2": -0.58, "RPBE": -0.6, "BEEF-vdW": -0.62, "r²SCAN+rVV10": -0.62, "range": "0.04 eV, 7% of their mean size", "signs": "agree"}, "in_rev-vdW-DF2": {"move_off_the_site_Å": 0.26, "height_over_the_clean_face's_outermost_atoms_Å": -0.85, "nearest_neighbours_Å": {"Ti": [2.7, 2.7, 3.09], "Al": [2.86, 2.86, 2.86, 2.86, 3.17, 3.17, 3.17, 3.17]}, "bader_charge_e": -1.24, "largest_move_of_a_film_atom_Å": 0.19, "it_and_its_neighbours_Å": "Sb 0.00 0.00 -0.85; Ti -2.37 -1.25 -1.23; Ti 2.37 1.25 -1.23; Al -0.12 -2.71 0.05; Al -2.31 1.42 0.05; Al 2.31 -1.42 0.05; Al 0.12 2.71 0.05; Ti 0.00 0.00 -3.94; Al -0.18 -2.59 -2.66; Al 2.24 -1.31 -2.66; Al 0.18 2.59 -2.66; Al -2.24 1.31 -2.66"}}, {"site_under_the_outermost_atoms_Å": 4.0, "sublattice": "B", "the_guest_lies": "in the site", "formation_energy_eV": {"rev-vdW-DF2": -0.94, "RPBE": -0.39, "BEEF-vdW": -0.67, "r²SCAN+rVV10": -0.81, "range": "0.55 eV, 78% of their mean size", "signs": "agree"}, "in_rev-vdW-DF2": {"move_off_the_site_Å": 0.04, "height_over_the_clean_face's_outermost_atoms_Å": -3.93, "nearest_neighbours_Å": {"Ti": [2.7, 2.7, 2.71, 2.71], "Al": [2.95, 2.95, 2.95, 2.95, 2.98, 2.98, 2.98, 2.98]}, "bader_charge_e": -1.2, "largest_move_of_a_film_atom_Å": 0.11, "it_and_its_neighbours_Å": "Sb 0.00 0.00 -3.93; Ti 2.39 1.26 -4.01; Ti -2.39 -1.26 -4.01; Ti 0.00 0.00 -1.21; Ti 0.00 0.00 -6.64; Al 2.26 -1.34 -2.60; Al -0.16 -2.63 -2.60; Al 0.16 2.63 -2.60; Al -2.26 1.34 -2.60; Al 2.26 -1.32 -5.37; Al -0.18 -2.61 -5.37; Al 0.18 2.61 -5.37; Al -2.26 1.32 -5.37"}}, {"site_under_the_outermost_atoms_Å": 5.4, "sublattice": "A", "the_guest_lies": "in the site", "formation_energy_eV": {"rev-vdW-DF2": -1.19, "RPBE": -0.62, "BEEF-vdW": -0.91, "r²SCAN+rVV10": -1.06, "range": "0.57 eV, 60% of their mean size", "signs": "agree"}, "in_rev-vdW-DF2": {"move_off_the_site_Å": 0.06, "height_over_the_clean_face's_outermost_atoms_Å": -5.3, "nearest_neighbours_Å": {"Al": [2.79, 2.8, 2.8, 2.81, 3.01, 3.01, 3.03, 3.03], "Ti": [2.85, 2.85, 2.86, 2.86]}, "bader_charge_e": -1.48, "largest_move_of_a_film_atom_Å": 0.17, "it_and_its_neighbours_Å": "Sb 0.00 0.00 -5.30; Al 0.00 0.00 -8.08; Al -2.47 -1.31 -5.34; Al 2.47 1.31 -5.34; Al 0.00 0.00 -2.49; Ti 0.19 2.53 -4.00; Ti -0.19 -2.53 -4.00; Ti 2.20 -1.27 -6.63; Ti -2.20 1.27 -6.63; Al 2.29 -1.36 -3.89; Al -2.29 1.36 -3.89; Al 0.17 2.65 -6.75; Al -0.17 -2.65 -6.75"}}], "run_times": ["rev-vdW-DF2 single points on a crystal at several volumes in VASP, 2 runs (1 to 4 atoms): 364 to 546 s each on 16 vCPUs (AMD EPYC).", "RPBE single points on a crystal at several volumes in VASP, 2 runs (1 to 4 atoms): 19 to 60 s each on 16 vCPUs (AMD EPYC).", "BEEF-vdW single points on a crystal at several volumes in VASP, 2 runs (1 to 4 atoms): 347 to 553 s each on 16 vCPUs (AMD EPYC).", "r²SCAN+rVV10 single points on a crystal at several volumes in VASP, 2 runs (1 to 4 atoms): 100 to 242 s each on 16 vCPUs (AMD EPYC).", "a search with the learned potential PET-MAD, 5 runs (54 atoms): 29 to 191 s each on 16 vCPUs (AMD EPYC, Intel Xeon).", "rev-vdW-DF2 relaxation of a slab in VASP, with the learned potential PET-MAD choosing the steps, 6 runs (54 atoms): 349 to 758 s each on 16 vCPUs (AMD EPYC, Intel Xeon).", "rev-vdW-DF2 single point on a slab in VASP, with Bader's charges by critic2, 5 runs (54 atoms): 444 to 1,155 s each on 16 vCPUs (AMD EPYC, Intel Xeon).", "RPBE, BEEF-vdW and r²SCAN+rVV10 single points on a slab in VASP, 5 runs (54 atoms): 2,167 to 3,700 s each on 16 vCPUs (AMD EPYC, Intel Xeon).", "rev-vdW-DF2 test for spin in VASP, 5 runs (54 atoms): 848 to 4,216 s each on 16 vCPUs (AMD EPYC).", "rev-vdW-DF2 relaxation of a molecule, and its single points in four functionals, in VASP, 2 runs (2 to 4 atoms): 132 to 213 s each on 16 vCPUs (AMD EPYC)."]}